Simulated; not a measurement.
{"title": "Diffusion of Zn through ordered TiAlN₂, by N vacancies", "series": ["Guests in ordered TiAlN₂, on the N site", "Zn in conducting nitrides, on a non-metal's site"], "method": "Plane-wave PAW DFT in our DFT code, in a neutral periodic cell of the ideal crystal, of fixed size, at 0 K, with no zero-point energy or spin–orbit coupling. The learned potential PET-OMat-S 1.0 proposed starting structures, and gives none of the values. r²SCAN relaxed them with quicker settings: a 2×2×2 k-mesh, a smearing of 0.2 eV, coarser grids, larger cores for a host's late metals, and plane waves that fade out around 390 eV. r²SCAN's energies are single points at those structures, on a 6×6×6 mesh (interpolated from a coarser one) with that cutoff at 510 eV and a search for lower electronic and magnetic states, and are extrapolated from a smearing of 0.1 eV to none. PBEsol, RPBE and optB86b-vdW gave single points on the coarse mesh, with spin only where r²SCAN has moments and with those structures stretched to each one's own lattice, and take r²SCAN's correction for the mesh.", "search": "The potential found 14 forms and tried 61 paths between them. r²SCAN then made 15 relaxations, screened the saddles that could matter by single points, and made 7 climbing-image elastic bands, from bent starts. No saddle's vibrations were calculated. The search allows one vacancy, within 5.1 Å of the guest, and at most one host atom on a wrong site, so it leaves out clusters of vacancies. This is diffusion through the perfect lattice, while in a real film grain boundaries are often much faster.", "definitions": "The migration barrier is the highest saddle of the lowest path found on which the guest can travel without end, over the defect's lowest form. The pair has to travel as a whole, so the vacancy must also get round the guest, or leave it and come back. A binding energy is positive where the two attract. The activation energies are the highest saddle over the lone guest on its site, with and without the cost of making the vacancy, and hold at low temperature while few guests are paired. But where a vacancy costs less than the binding energy, most guests on these sites are paired in equilibrium, so the one with equilibrium vacancies counts from the pair, and equals the migration barrier. Clusters aren't allowed for. A guest that prefers another sort of site has to pay that difference too. A removed host atom joins its own pure element (hexagonal close-packed Ti; face-centred cubic Al; N₂ gas), so energies for different sites aren't for one equilibrium. A relaxation volume is by how much the defect would swell the crystal at a fixed shape (which the bulk modulus also assumes), and directions are on the conventional cell's three axes.", "known_errors": "Against measurements, the main method's activation energies with equilibrium vacancies, taken at a pure element's chemical potential or midway between the two and not at these records' narrower limits, were 51% off on average (2.25 eV, and at worst 101% too high, for Mo in MoSi₂) for 10 cases in TiC, ZrC, NbC, NiAl, MoSi₂, TiSi₂, CoSi₂ and TiN, and 9 were too high. That misses our mark for the values. The other functionals erred alike. The cell's size and the search's limits explain a part. The rest, which wasn't tested, is probably that real samples are off stoichiometry, and diffuse by clusters of defects or along boundaries. So diffusion in a real film may be many decades faster. The barrier wasn't checked apart from the other terms. In tests, a final mesh 1.6 times as dense moved 9 barriers by 0.01 eV on average (0.4% of their size, and 0.03 eV at most), and 21 vacancies' formation energies by 0.03 eV on average (1.4% of their size, and 0.13 eV at most). Cells of twice the size moved 14 barriers by 0.09 eV on average (3.0% of their size, and 0.39 eV at most), and 12 vacancies' formation energies by 0.07 eV on average (2.3% of their size, and 0.29 eV at most). VASP in our DFT code's place moved 7 barriers by 0.01 eV on average (0.3% of their size, and 0.02 eV at most), and 4 vacancies' formation energies by 0.01 eV on average (0.3% of their size, and 0.02 eV at most). The search can miss a lower path or form. Of 53 routes that a test searched again, twice as hard and with other potentials, 4 ended with a saddle or a resting form over 0.1 eV lower, and 2 with one that much higher, by up to 23% of the barrier. Binding energies are less sure in proportion. The denser mesh moved 7 of them by 0.03 eV on average (9% of their size, and 0.06 eV at most), and the larger cells moved 10 by 0.04 eV (10%, and 0.14 eV at most).", "host": {"name": "ordered TiAlN₂", "structure": "rock salt with its two metals in the γ-LiFeO₂ order, as a model of the random alloy", "space_group": "I4_1/amd (141)", "r²SCAN lattice constants, Å": [4.155, 4.155, 8.316], "r²SCAN bulk modulus, GPa": 278, "supercell": "128 sites, at least 11.75 Å from their images", "formation energy, eV per atom": {"r²SCAN": -1.56, "PBEsol": -1.51, "RPBE": -1.14, "optB86b-vdW": -1.54}, "r²SCAN mean Bader charges, e": {"Ti": 1.85, "Al": 2.54, "N": -2.19}}, "values": {"migration barrier, eV": {"r²SCAN": 3.66, "PBEsol": 3.18, "RPBE": 3.13, "optB86b-vdW": 3.32}, "vacancy's formation energy, eV": {"against pure N": {"r²SCAN": 4.14, "PBEsol": 3.79, "RPBE": 3.1, "optB86b-vdW": 3.96}}, "activation energy with equilibrium vacancies, eV": {"against pure N": {"r²SCAN": 6.72, "PBEsol": 6.26, "RPBE": 5.33, "optB86b-vdW": 6.44}}, "binding energy of the lowest pair, eV": {"r²SCAN": 1.08, "PBEsol": 0.71, "RPBE": 0.89, "optB86b-vdW": 0.83}, "activation energy at a fixed concentration of vacancies, eV": {"r²SCAN": 2.58, "PBEsol": 2.47, "RPBE": 2.23, "optB86b-vdW": 2.48}, "r²SCAN binding energy of a pair 5.01 Å apart, partly with the quicker settings, eV": -0.01, "the path's highest hop that moves the guest": {"in which": "the guest moves 2.07 Å", "its top over the lowest pair, eV": {"r²SCAN": 0.88, "PBEsol": 0.83, "RPBE": 0.75, "optB86b-vdW": 0.81}}, "directions": "That barrier is for travel in all three dimensions.", "agreement": "r²SCAN, PBEsol, RPBE and optB86b-vdW put the migration barrier from 3.13 to 3.66 eV, a spread of 14% of r²SCAN's value."}, "rates": {"about": "Each is log₁₀ of a rate in s⁻¹, as ν exp(−E/kT) with that functional's energy. ν is 12 THz, the frequency in a sine-shaped well of the limiting hop's r²SCAN height, length and mass. That leaves out the entropy and the number of equivalent hops, which can add two or more decades, and an error of 0.1 eV is 0.75 decades at 400 °C.", "one pair's passages over the highest saddle": {"100 °C": {"r²SCAN": -36.3, "PBEsol": -29.9, "RPBE": -29.1, "optB86b-vdW": -31.8}, "400 °C": {"r²SCAN": -14.3, "PBEsol": -10.8, "RPBE": -10.3, "optB86b-vdW": -11.8}, "800 °C": {"r²SCAN": -4.1, "PBEsol": -1.9, "RPBE": -1.6, "optB86b-vdW": -2.5}}}, "the lowest form, in r²SCAN": {"form": "The guest is on a site of N, 0.38 Å from its centre. Empty site: N (2.4 Å from the guest).", "guest's nearest atoms' distances, Å": {"Al": [2.16, 2.18, 2.48], "Ti": [2.28, 2.28, 2.42]}, "guest's Bader charge, e": -1.93, "guest's Bader volume, Å³": 18.1, "guest's moment, μB": 0.0, "relaxation volume, Å³": 13.0, "atoms around the guest (x y z from it, Å)": "Al 0.00 2.12 -0.43; Al 0.00 -0.53 2.11; Ti 2.23 -0.38 -0.27; Ti -2.23 -0.38 -0.27; Ti 0.00 -0.35 -2.39; Al 0.00 -2.46 -0.26; N 2.17 1.80 -0.43; N -2.17 1.80 -0.43; N -2.14 -0.40 1.94; N 2.14 -0.40 1.94; N 0.00 1.80 -2.33; Ti 1.79 1.64 1.68; Ti -1.79 1.64 1.68; N 0.00 -2.46 1.76; N -2.09 -0.34 -2.45; N 2.09 -0.34 -2.45; N 2.11 -2.43 -0.37; N -2.11 -2.43 -0.37; N 0.00 -2.42 -2.26"}, "the highest saddle, in r²SCAN": {"on a hop in which": "an atom of N moves 3.1 Å", "that atom's nearest atoms' distances, Å": {"Al": [1.79], "Zn": [1.82], "Ti": [1.9, 2.14]}, "guest's nearest atoms' distances, Å": {"N": [1.82], "Ti": [2.27, 2.28, 2.31], "Al": [2.28, 2.29, 2.33]}, "guest's Bader charge, e": -0.94, "guest's Bader volume, Å³": 14.3, "guest's moment, μB": 0.0, "relaxation volume, Å³": 18.7, "atoms around the guest (x y z from it, Å)": "N -0.91 0.72 1.40; Ti 2.26 -0.04 -0.14; Ti -0.04 -0.04 -2.28; Al 0.01 -2.28 -0.13; Al -0.15 2.28 -0.16; Ti -2.31 0.03 -0.08; Al 0.28 -0.26 2.30; N -0.01 -2.13 1.91; N 2.07 2.07 -0.18; N -0.04 2.11 -2.11; N -2.14 -2.08 -0.18; N -0.02 -2.13 -2.11; N 2.12 -2.12 -0.20; N 2.14 -0.02 2.13; N 2.05 -0.02 -2.27; N -2.21 2.15 -0.24; N -2.12 -0.01 -2.27"}, "path": {"about": "Energies here are r²SCAN's with the quicker settings, over form A, which is the lowest with the final ones. These hops can be repeated without end, and each round advances the guest by 2.08 Å along [0 1 0] on average.", "forms": {"A": {"energy, eV": 0.0, "form": "The guest is on a site of N, 0.38 Å from its centre. Empty site: N (2.4 Å from the guest)."}, "B": {"energy, eV": 0.45, "form": "The guest is on a site of N, 0.19 Å from its centre. Empty site: N (2.8 Å from the guest)."}}, "hops": [{"from": "A", "to": "B", "in which": "an atom of N moves 3.1 Å", "top, eV": 3.71}, {"from": "B", "to": "A", "in which": "an atom of N moves 3.1 Å", "top, eV": 3.71}, {"from": "A", "to": "A", "in which": "the guest moves 2.07 Å", "top, eV": 0.92}]}, "run_times": ["r²SCAN relaxation of the perfect supercell, in our DFT code (128 atoms): 61 s on 16 vCPUs (AMD EPYC).", "r²SCAN single points at the full cutoff, on the fine mesh with a search for lower electronic states, and on the coarse mesh, in our DFT code, 7 runs (127 to 128 atoms): 960 to 2,822 s each on 16 vCPUs (AMD EPYC, Intel Xeon).", "single points in PBEsol, RPBE, optB86b-vdW, in our DFT code, 4 runs (127 to 128 atoms): 66 to 1,774 s each on 8 vCPUs (AMD EPYC).", "relaxations of a reference crystal or molecule in each functional, in our DFT code, 10 runs (1 to 8 atoms): 6 to 107 s each on 8 vCPUs (AMD EPYC, Intel Xeon).", "a search for forms and paths with the learned potential PET-OMat-S 1.0, which only proposes structures (127 atoms): 679 s on 8 vCPUs (AMD EPYC).", "a stretch of the search for the lowest path, which is many r²SCAN relaxations and elastic bands, in our DFT code, 2 runs (127 atoms): 128 to 2,757 s each on 16 vCPUs (AMD EPYC, Intel Xeon).", "a search for single sites' forms with the learned potential PET-OMat-S 1.0, which only proposes structures, 2 runs (127 to 128 atoms): 43 to 343 s each on 4 vCPUs (Intel Xeon).", "r²SCAN relaxations of one site, in our DFT code, 2 runs (127 to 128 atoms): 102 to 269 s each on 8 vCPUs (AMD EPYC, Intel Xeon)."]}